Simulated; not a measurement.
{"material": "amorphous Cu₂₂.₅Nb₂₂.₅Ti₂₂.₅Zr₂₂.₅Co₁₀", "nominal_atomic_percent": {"Co": 10.0, "Cu": 22.5, "Nb": 22.5, "Ti": 22.5, "Zr": 22.5}, "how_its_cells_were_made": "The learned potential PET-OMat-S 1.0 cooled 6 melts of about 100 atoms (starting temperature 1800 to 2000 K) at 14 to 15 K/ps, with its pressure corrected to DFT's, to 45% of their starting temperature, and then to 300 K in a few ps. VASP, in r²SCAN at one k-point, with collinear spin from a ferromagnetic start, then relaxed each glass's atoms and volume at 0 K. So fast a quench leaves more disorder than a real glass has, and the composition may really crystallise or unmix.", "cell": "Number 5 of 6. One cell's values scatter about the glass's.", "atoms_in_the_cell": {"Co": 10, "Cu": 22, "Nb": 22, "Ti": 22, "Zr": 22}, "structure": {"method": "A learned potential's quench, relaxed in r²SCAN by VASP.", "cubic_cell_side_angstrom": 11.812, "positions_angstrom": {"Co": [[7.78, 0.57, 0.79], [11.61, 5.19, 5.13], [3.95, 1.0, 0.39], [0.57, 11.77, 11.23], [2.83, 4.62, 11.28], [2.76, 8.82, 10.13], [2.8, 10.5, 3.04], [10.09, 3.4, 5.37], [7.75, 4.52, 9.04], [8.71, 0.97, 5.5]], "Cu": [[8.76, 3.34, 1.6], [4.85, 9.01, 3.97], [0.6, 9.41, 4.07], [8.47, 8.25, 6.34], [1.02, 2.51, 2.62], [7.33, 4.69, 11.7], [10.5, 10.99, 4.8], [8.44, 11.74, 9.72], [3.99, 6.37, 5.24], [2.61, 6.56, 1.07], [11.39, 6.13, 8.39], [1.54, 2.75, 7.94], [9.8, 5.66, 1.02], [9.66, 9.45, 10.29], [4.8, 6.82, 2.71], [4.09, 6.85, 10.87], [1.31, 0.37, 8.68], [7.42, 1.08, 3.38], [0.72, 4.28, 9.66], [6.27, 7.19, 0.25], [10.21, 8.24, 8.26], [6.8, 7.05, 7.99]], "Nb": [[2.61, 8.49, 5.76], [3.3, 10.15, 8.0], [7.66, 9.45, 8.62], [5.44, 8.85, 9.68], [3.74, 1.34, 9.08], [5.61, 1.79, 5.39], [2.58, 8.11, 3.09], [1.84, 2.23, 10.84], [5.66, 2.71, 8.32], [2.75, 1.05, 6.46], [0.8, 10.52, 6.61], [11.27, 1.17, 6.47], [3.86, 6.99, 8.01], [1.23, 0.2, 4.28], [10.06, 11.45, 11.77], [1.72, 5.64, 6.8], [1.74, 6.61, 10.07], [9.56, 8.79, 3.96], [11.43, 10.73, 2.14], [3.56, 3.69, 6.1], [11.08, 7.24, 10.83], [11.69, 7.11, 2.61]], "Ti": [[3.41, 4.3, 8.94], [8.68, 10.86, 2.37], [2.03, 0.3, 1.48], [4.06, 11.0, 5.21], [0.68, 4.98, 0.57], [0.97, 3.0, 5.11], [5.82, 5.41, 9.82], [5.02, 4.31, 3.71], [5.45, 8.9, 6.68], [7.4, 9.84, 11.72], [11.17, 3.8, 7.39], [9.36, 6.17, 4.02], [4.83, 2.92, 11.02], [3.05, 3.24, 1.42], [1.15, 8.15, 8.0], [10.92, 4.25, 2.99], [9.71, 8.46, 1.16], [4.84, 5.17, 0.89], [7.33, 5.54, 2.22], [3.52, 1.77, 3.69], [0.29, 10.06, 9.6], [2.79, 11.1, 10.7]], "Zr": [[7.89, 3.62, 4.51], [6.06, 2.6, 1.75], [6.04, 11.66, 7.54], [5.97, 4.85, 6.8], [5.29, 11.41, 2.25], [7.02, 8.58, 2.48], [7.27, 10.61, 5.03], [11.4, 7.6, 5.73], [10.17, 1.42, 3.4], [8.46, 2.31, 7.53], [9.01, 5.69, 7.15], [9.62, 10.84, 7.4], [2.01, 5.26, 3.58], [8.26, 7.07, 10.44], [11.07, 2.29, 0.6], [9.98, 4.55, 10.33], [6.63, 6.89, 4.82], [8.0, 2.33, 10.77], [4.28, 9.05, 0.7], [1.09, 8.97, 0.48], [10.89, 1.54, 9.46], [5.79, 11.8, 10.77]]}}, "density": {"method": "The volume that VASP's r²SCAN gave after the learned potential's quench.", "known_error": "Against 31 measured amorphous metals it was 3% high on average, and its root-mean-square error in a change was 9%.", "g_per_cm3": 7.15}}